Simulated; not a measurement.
{"formula": "Dy5(BO3)2F9", "space_group": "C2/c", "property": "orbital make-up of the electronic states", "method": {"name": "r²SCAN, with Löwdin's projections of the states", "program": "our DFT code", "known_error": "In our tests on 61 crystals, our DFT code and VASP agreed within 0.05 eV on a centre and 1 point on a share nine times in ten, but another choice of orbitals often changes a share by 10 to 60% of itself, and typically moves a centre by 0.1 eV, or by 0.3 for an early metal's d and 0.7 for a metal's p."}, "notes": ["Our DFT code projects the states on free atoms' orbitals, made orthogonal by Löwdin's method, and our own script averages over energy, so counts and shares are approximate.", "A shell's centre is the mean energy of the middle 80% of its filled states, over all its element's atoms, and its marks are the means around their 10% and 90% points. Its count includes its share of the bonds, so a formally empty shell has one too.", "What a shell has below the lowest energy that is counted, as in the 2s bands of N, O and F, is left out, so its count can be short.", "Energies are from the valence-band top, and states are counted down to −12 eV. A shell may have gaps between its marks, so its centre is a mean and needn't be a level. Weight in a distant band can pull a mark far out, and the centre too.", "The shares of the highest filled and the lowest empty state are means over any states that are degenerate with them. Those within 0.3 eV can differ, since a flatter band nearby can outweigh that state.", "The rest of the states lies in shells that aren't named, such as most elements' outer s, or in no orbital, as between the atoms. At the lowest empty state it is so large that the named shells are a poor description. Most metals' empty p shells aren't projected on, so their neighbours' counts and shares take in part of that weight.", "The d shell of Dy is wide enough to take in part of the neighbours' states, so its weight in the filled states can be too high.", "The remaining notes are on the crystal's structure and ground state.", "Dy is calculated as trivalent, with its 4f electrons held in the core, so their moment and levels are left out. Its PAW file is pslibrary's, regenerated with an added f projector that was set by agreement with VASP.", "The gap in r²SCAN is usually too narrow, but the 4f levels that are left out, above all Pr's and Tb's, can really lie inside a wide gap, and make the real one narrower still."], "structure": {"cell": {"a": 20.326, "b": 6.074, "c": 8.228, "beta": 100.08}, "sites": [["Dy", "4e", 0, 0.1076, 0.25], ["Dy", "8f", 0.1101, 0.3886, 0.904], ["Dy", "8f", 0.194, 0.121, 0.3186], ["B", "8f", 0.1116, 0.0964, 0.5615], ["O", "8f", 0.0915, 0.2391, 0.4343], ["O", "8f", 0.0928, 0.1034, 0.7143], ["O", "8f", 0.159, 0.0591, 0.0382], ["F", "4e", 0, 0.4848, 0.25], ["F", "8f", 0.0313, 0.1798, 0.9833], ["F", "8f", 0.1323, 0.4242, 0.1838], ["F", "8f", 0.2111, 0.4248, 0.4808], ["F", "8f", 0.2236, 0.2252, 0.7882]], "relaxed_in": "r²SCAN", "starting_structure": "a calculated one from the Materials Project"}, "values": {"filled_shells": {"Dy 5d": {"electrons_per_atom": 1.0, "centre_eV": -3.45, "lower_mark_eV": -5.1, "upper_mark_eV": -1.0}, "B 2p": {"electrons_per_atom": 1.0, "centre_eV": -4.18, "lower_mark_eV": -5.0, "upper_mark_eV": -2.4}, "O 2p": {"electrons_per_atom": 4.9, "centre_eV": -2.26, "lower_mark_eV": -5.2, "upper_mark_eV": -0.4}, "F 2p": {"electrons_per_atom": 5.6, "centre_eV": -3.03, "lower_mark_eV": -4.4, "upper_mark_eV": -1.8}}, "shares_within_0.3_eV_of_the_valence_band_top_percent": {"O 2p": 88, "F 2p": 6, "Dy 5d": 5, "the rest": 1}, "shares_within_0.3_eV_of_the_conduction_band_bottom_percent": {"Dy 5d": 70, "F 2p": 4, "B 2p": 2, "O 2p": 2, "the rest": 23}, "shares_of_the_highest_filled_state_percent": {"O 2p": 90, "Dy 5d": 4, "F 2p": 4, "the rest": 1}, "shares_of_the_lowest_empty_state_percent": {"Dy 5d": 49, "F 2p": 3, "B 2p": 2, "O 2p": 1, "the rest": 45}}, "ground_state": {"method": "r²SCAN", "program": "our DFT code", "energy_above_hull_meV_per_atom": 12, "magnetic_order_without_4f_moments": "none"}, "run_times": {"this_property": ["Our DFT code, r²SCAN single point with density of states (44 atoms, 75 k-points, 700-point k-mesh for the density of states): 3.0 min on 16 vCPUs (AMD EPYC)."]}}